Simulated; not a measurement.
{"formula": "PdCuAs", "space_group": "I4mm", "property": "relaxed structure and formation energy", "method": {"name": "r²SCAN", "program": "dft", "known_error": "On compounds other than oxides and halides in our tests, it missed measured formation enthalpies by 0.06 eV per atom and volumes by 1.6% on average. Its competing phases and elements may have used any of our builds. Put on one zero, their energies agreed within 0.13 meV per atom in nine of ten, but about one magnetic run in fifty ended in another state."}, "notes": ["A learned potential took the relaxation's first steps, and DFT finished it. No distortion of lower symmetry was looked for, except any that an order of spins or orbitals brings, so the crystal may be unstable against one.", "The hull is built from a list of measured and predicted phases of these elements, in the same method. Most of those were relaxed by a learned potential and then loosely by DFT, which in a few left the potential's cell as it was.", "In our tests the cohesive energies of 22 transition metals missed by 0.4 eV per atom on average, and a compound carries its elements' errors in proportion.", "The states at the Fermi level are averaged over about 0.1 eV.", "The formation energy is relative to fcc Pd (ferromagnetic in r²SCAN, unlike the real metal; the moments lower that metal by about 10 meV per Pd atom), fcc Cu and black As (not its usual form).", "Our list of phases has no other structure of this formula, so none was compared."], "structure": {"cell": {"a": 3.372, "c": 7.711}, "sites": [["Pd", "2a", 0, 0, 0], ["Cu", "2a", 0, 0, 0.3385], ["As", "2a", 0, 0, 0.6587]], "relaxed_in": "r²SCAN", "before_relaxation": {"source": "a calculated one from the Alexandria database", "space_group": "I4mm", "cell": {"a": 3.367, "c": 7.928}, "sites": [["Pd", "2a", 0, 0, 0], ["Cu", "2a", 0, 0, 0.3362], ["As", "2a", 0, 0, 0.6607]]}}, "values": {"formation_energy_eV_per_atom": -0.108, "energy_above_hull_meV_per_atom": 131, "cohesive_energy_eV_per_atom": 3.73, "band_gap_eV": 0.0, "states_at_fermi_level_per_eV_per_atom": 0.38, "unenhanced_sommerfeld_coefficient_mJ_per_K2_per_mol_of_atoms": 0.89, "density_g_per_cm3": 9.28, "volume_Å3_per_atom": 14.61, "magnetic_order": "none", "dimensions_of_bonding": 3, "is_polar": true, "nearest_neighbours_Å": {"Cu–As": 2.47, "Pd–Cu": 2.61}, "neighbours": {"Pd": "5 Cu (1 at 2.61 and 4 at 2.69 Å) and 5 As (1 at 2.63 and 4 at 2.68 Å)", "Cu": "5 As (1 at 2.47 and 4 at 2.76 Å) and 5 Pd (1 at 2.61 and 4 at 2.69 Å)", "As": "5 Cu (1 at 2.47 and 4 at 2.76 Å) and 5 Pd (1 at 2.63 and 4 at 2.68 Å)"}, "shortest_distances_of_other_pairs_Å": {"Pd–Pd": 3.37, "Cu–Cu": 3.37}, "lowest_mixture_of_other_formulas": [{"formula": "PdAs2", "space_group": "Pa-3", "share_of_atoms": 0.364, "formation_energy_eV_per_atom": -0.345, "structure_is_from": "the Materials Project"}, {"formula": "Cu", "share_of_atoms": 0.333}, {"formula": "Pd7As3", "space_group": "R-3", "share_of_atoms": 0.303, "formation_energy_eV_per_atom": -0.376, "structure_is_by_analogy": true}], "energy_above_that_mixture_meV_per_atom": 131}, "notes_on_the_results": {"notes": ["Through its 5 As, Pd shares a face with 1 Cu, edges with 4 Pd and 8 Cu, and corners with 12 Pd (Pd–As–Pd 117 to 126°) and 5 Cu. Through its 5 As, Cu shares a face with 1 Pd, edges with 8 Pd and 4 Cu, and corners with 5 Pd and 12 Cu (Cu–As–Cu 120°).", "No lower state came from starting with parallel spins."]}, "run_times": {"relaxation_and_ground_state": ["The learned potential PET-MAD, first guess at the structure, which DFT may not use (3 atoms): 17 s on 4 vCPUs (AMD EPYC).", "r²SCAN single point, 4 runs (3 atoms): from 6 s (200 k-points, spin-polarised) to 9 s (864 k-points, spin-polarised, light settings) on 4 vCPUs (Intel Xeon), summing to 29 s.", "r²SCAN relaxation (3 atoms, 864 k-points, 6 steps): 11 s on 4 vCPUs (Intel Xeon).", "r²SCAN relaxation (3 atoms, 4,800 k-points, 5 steps): 14 s on 16 vCPUs (AMD EPYC).", "r²SCAN single point with band energies (3 atoms, 972 k-points, bands at 399 k-points): 14 s on 4 vCPUs (Intel Xeon).", "Together these used 8.5 vCPU-minutes."]}}